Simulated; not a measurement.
{"formula": "NaH3Se2O6", "space_group": "P2_1/c", "property": "the gap in a hybrid made for molecules, with unscreened exchange at long range", "method": {"name": "a long-range corrected hybrid, starting from the crystal as relaxed in r²SCAN", "program": "dft", "settings": {"hybrid": "LC-wPBE"}, "run_in": "LC-ωPBE", "as_run": ["The DFT code calculated the crystal as relaxed in r²SCAN, with no atom moved, in LC-ωPBE, which has no exact exchange at short range and 100% at long range, on PBE."], "in_general": "CAM-B3LYP (Yanai et al., 2004) and LC-ωPBE (Vydrov and Scuseria, 2006) lack a crystal's screening. Spin–orbit coupling and zero-point motion are left out. Allowing for those, in our tests CAM-B3LYP's gaps were 1 to 3 eV too wide in semiconductors and main-group oxides, and LC-ωPBE's 4 to 5, reaching 5 and 7 with partly filled d shells. CAM-B3LYP was within about 1 eV in alkali halides and alkaline-earth fluorides. The DFT code gives the levels and the moments. Our own scripts find the band edges, taking levels between the k-mesh's points from a like hybrid of shorter range.", "caveats": ["In the real crystal, each H lies in one of two places at random. Here a third of them lie midway between those places, and the rest in one of them."]}, "notes": ["The DFT code calculated the crystal as relaxed in r²SCAN, with no atom moved, in LC-ωPBE, which has no exact exchange at short range and 100% at long range, on PBE."], "values": {"band_gap_by_LC-ωPBE_in_eV": 11.36}, "structure": {"cell": {"a": 5.804, "b": 4.853, "c": 11.564, "beta": 118.19}, "sites": [["Na", "2a", 0, 0, 0], ["H", "2b", 0.5, 0, 0], ["H", "4e", 0.2774, 0.0424, 0.6653], ["Se", "4e", 0.3274, 0.6195, 0.832], ["O", "4e", 0.1463, 0.7089, 0.1936], ["O", "4e", 0.332, 0.6741, 0.4531], ["O", "4e", 0.3519, 0.2099, 0.6415]], "relaxed_in": "r²SCAN", "starting_structure": "a calculated one from the Materials Cloud three-dimensional crystals database, as copied in the data set Massive Atomic Diversity"}, "notes_on_the_results": {"notes": ["Band gap (LC-ωPBE): 11.36 eV, indirect, from the zone-boundary point k = (0, 0.5, 0.5) to a point near k = (0.5, 0.2, 0). The least direct gap is 11.53 eV, at a point near k = (0.5, 0.24, 0). r²SCAN's own gap is 4.75 eV, and its least direct gap is 4.90 eV. Here k is in the reciprocal axes of the conventional cell."]}, "run_times": {"this_calculation": ["LC-ωPBE single point (24 atoms, 16 k-points): 35 s on 16 vCPUs (AMD EPYC).", "The DFT code, double-range-separated hybrid single point with band energies (24 atoms, 16 k-points, bands at 6 k-points): 2.3 min on 16 vCPUs (Intel Xeon).", "Together these used 46 vCPU-minutes."]}}